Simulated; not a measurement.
{"formula": "Sr2ZnSn2OS6", "space_group": "P-42_1m", "property": "the band gap as a Kohn–Sham gap plus an explicit derivative discontinuity", "method": {"name": "the GLLB-SC potential, starting from the crystal as relaxed in r²SCAN", "program": "GPAW 26.7.0", "run_in": "GLLB-SC", "in_general": "Kuisma and colleagues' potential (2010) models exact exchange, and jumps when an electron is added. It runs self-consistently on the ground state's structure, in any antiferromagnetic order, without spin–orbit coupling. Against measured gaps (Tran and Blaha's list, 2017), at measured cells, ours err by 0.35 eV without bias for 29 common s–p semiconductors. They average 0.8 eV too high for 19 wide-gap insulators, and 0.9 too low for four copper(I) compounds. GPAW gives the levels and the discontinuity, and our own scripts find the band edges. Any check in JDFTx uses pseudopotentials from an atomic solver of our own, since it can't read GPAW's files."}, "structure": {"cell": {"a": 9.702, "c": 6.367}, "sites": [["Sr", "4e", 0.1569, 0.6569, 0.4906], ["Zn", "2a", 0, 0, 0], ["Sn", "4e", 0.3669, 0.8669, 0.931], ["O", "2c", 0, 0.5, 0.2094], ["S", "4e", 0.3662, 0.8662, 0.2978], ["S", "8f", 0.0631, 0.1635, 0.2489]], "relaxed_in": "r²SCAN", "starting_structure": "a measured one from the Crystallography Open Database"}, "values": {"band_gap_in_GLLB-SC_in_eV": 3.65, "excess_of_the_least_direct_gap_over_the_band_gap_in_GLLB-SC_in_eV": 0.02}, "notes_on_the_results": {"notes": ["Band gap in GLLB-SC, by GPAW, on the structure that r²SCAN gave: 3.65 eV, indirect, from M to Γ. The least direct gap is 3.67 eV, at Γ.", "The Kohn–Sham levels lie 2.57 eV apart, and the derivative discontinuity raises the empty ones by 1.08 eV.", "Band gap in r²SCAN itself, by our DFT code in the ground state: 2.47 eV, indirect, from M to Γ."]}, "run_times": {"this_calculation": ["GPAW, GLLB-SC ground state and band-edge search (24 atoms, 16 k-points): 19 min on 16 vCPUs (AMD EPYC)."]}}